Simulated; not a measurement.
{"formula": "Mg3TeO6", "space_group": "P2_1/c", "property": "effective masses", "method": {"name": "r²SCAN without spin–orbit coupling or phonons, as the bare bands' conductivity masses, averaged over each edge's carriers at 300 K", "program": "The DFT code and BoltzTraP2 26.3.1", "known_error": "We have no test on bands as narrow as its holes', whose masses depend strongly on the functional, and whose real carriers often hop as small polarons, while in our tests the electrons' masses of 12 semiconductors were 8% off HSE06's."}, "notes": ["A carrier's mass is the harmonic mean over directions.", "The distance to the next band is the least at one k-point, among the states within 0.1 eV of the edge.", "Coordinates of k are in the reciprocal axes of the conventional cell.", "The remaining notes are on the crystal's structure and ground state.", "The gap in r²SCAN is typically 20 to 30% too narrow, by our tests."], "caution": "The crystal's structure or ground state is in some doubt; see the notes after the results.", "values": {"electron_mass_mₑ": 0.46, "electron_masses_by_direction_mₑ": {"at 6° from the normal to the bc plane": 0.43, "at 6° from c": 0.45, "along b": 0.49}, "electron_density_of_states_mass_mₑ": 0.44, "effective_density_of_conduction_states_at_300_K_per_cm3": 7.4e+18, "conduction_bottom_at": "Γ", "distance_to_the_next_conduction_band_eV": 1.11, "hole_mass_mₑ": 5.7, "hole_masses_by_direction_mₑ": {"along b": 4.1, "at 22° from the normal to the bc plane": 5.4, "at 3° from [10−1]": 11}, "hole_density_of_states_mass_mₑ": 11, "effective_density_of_valence_states_at_300_K_per_cm3": 9e+20, "valence_top_at": "near k = (0.31, 0, −0.16)", "distance_to_the_next_valence_band_eV": 0.0}, "structure": {"cell": {"a": 5.126, "b": 5.285, "c": 9.14, "beta": 123.32}, "sites": [["Mg", "2a", 0, 0, 0], ["Mg", "4e", 0.2193, 0.0486, 0.7295], ["Te", "2d", 0.5, 0, 0.5], ["O", "4e", 0.1376, 0.1789, 0.4511], ["O", "4e", 0.2374, 0.7037, 0.4102], ["O", "4e", 0.4008, 0.0849, 0.2689]], "relaxed_in": "r²SCAN", "starting_structure": "a calculated one from the Open Quantum Materials Database"}, "ground_state": {"method": "r²SCAN", "program": "dft", "energy_above_hull_meV_per_atom": 49, "magnetic_order": "none"}, "notes_on_the_results": {"notes": ["The remaining notes are on the crystal's structure and ground state.", "The crystal lies 49 meV per atom above another structure of this formula, one from the Materials Project in space group R-3."]}, "run_times": {"this_property": ["r²SCAN single point with band energies, 5 runs (20 atoms, 54 k-points): from 7 s (bands at 78 k-points) to 21 s (bands at 320 k-points) on 16 vCPUs, summing to 65 s.", "r²SCAN single point with band energies (20 atoms, 54 k-points, bands at 1 k-point): 11 s on 4 vCPUs (AMD EPYC).", "BoltzTraP2, band interpolation and Boltzmann transport (20 atoms, 8 bands, 587 irreducible k-points): 9 s on 4 vCPUs (Intel Xeon).", "Together these used 19 vCPU-minutes."]}}